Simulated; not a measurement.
{"formula": "AgOsCl6", "space_group": "P4_2/m", "property": "refractive index and optical absorption", "method": {"name": "r²SCAN by independent particles, moved to HSE06's gap, without excitons, local fields, phonons or spin–orbit coupling", "program": "dft", "known_error": "We have no test on magnets, and in our tests on 54 other crystals with direct gaps over 1.2 eV, it missed the refractive index measured below the gap by 3% on average."}, "notes": ["Spin–orbit coupling, which is left out, may change the gap and this spectrum.", "The onsets share the error of HSE06's gap. In our one test on a magnet of a 4d or 5d metal HSE06's gap was about 2 eV wider than the measured one, and in 44 magnetic insulators of 3d metals it missed by 0.7 eV on average.", "The remaining notes are on the crystal's structure and ground state.", "With spin–orbit coupling a gap in r²SCAN is usually too narrow, so it needn't be nearer the real one than the gap without.", "The magnetic orders were compared without spin–orbit coupling, which is strong on Os, and can change which is lowest.", "r²SCAN can choose the wrong magnetic order, or give one to a crystal that really has none."], "caution": "Some of these results are doubtful; see the notes after them.", "structure": {"cell": {"a": 6.152, "c": 10.706}, "sites": [["Ag", "2e", 0, 0, 0.25], ["Os", "2c", 0, 0.5, 0], ["Cl", "4j", 0.2332, 0.2087, 0], ["Cl", "8k", 0.2087, 0.6656, 0.1533]], "relaxed_in": "r²SCAN", "starting_structure": "a guess, made by putting other elements into another crystal's structure, and relaxing or resizing it with learned potentials"}, "values": {"refractive_index_at_long_wavelengths": 2.37, "electronic_permittivity": 5.6, "refractive_index_at_589_nm": 3.18, "refractive_index_at_589_nm_by_polarisation": {"across c": 3.49, "along c": 2.44}, "birefringence_at_long_wavelengths": 0.035, "birefringence_at_589_nm": 1.107, "abbe_number": null, "onset_of_direct_absorption_at_1_per_μm_eV": 1.74, "onset_above_band_gap_eV": 0.07, "onset_of_direct_absorption_at_10_per_μm_eV": 1.89, "direct_absorption_at_589_nm_per_μm": 20, "efficiency_of_an_ideal_solar_cell_0.5_μm_thick_by_direct_absorption_percent": 27.2}, "ground_state": {"method": "r²SCAN", "program": "dft", "energy_above_hull_meV_per_atom": 0, "magnetic_order": "antiferromagnetic"}, "notes_on_the_results": {"notes": ["Every transition is moved up by 0.86 eV, which makes the least direct gap 1.68 eV, as in HSE06. That is also its band gap, to within 0.02 eV.", "The transition across r²SCAN's least direct gap is forbidden or nearly so: its Kane energy 2|p|²/m is under 0.01 eV. No transition at that point up to 3.0 eV higher has a mean Kane energy of 1 eV.", "Some polarisation reaches 1 per μm at 1.72 eV, and at 1.82 eV all of them do, a spread of 0.10 eV. By axis, it is first reached at 1.77 eV across c and 1.72 eV along c.", "Up to 9 eV, the mean ε₂, smoothed by 0.1 eV, has peaks of 6.5 at 2.2 eV, 3.9 at 3.1 eV, 3.2 at 5.7 eV and 4.4 at 7.7 eV.", "Light of 589 nm lies above the direct gap, so the index there is the real part of a complex one, which we haven't tested and which can change fast with the wavelength. The mean index doesn't rise from 656 nm to 486, where it is 3.29 and 2.09, so it has no Abbe number.", "Sunlight (AM1.5G) offers 23.3 mA/cm² above the band gap of 1.67 eV, of which a film 500 nm thick on a mirror, with no reflection at its front, absorbs 21.6. With only the radiative loss of a perfect absorber with that gap, a film's efficiency would be 27.2%. That is as uncertain as the absorption near the edge.", "The shift exceeds the gap that it corrects, so the strength of the absorption near the edge is uncertain. Where that absorption is strong, the index is uncertain too, even at long wavelengths. In a magnet one shift for all transitions is crude, and those within an ion's own shell, which colour many such crystals, are missing. If p, d or f levels of Os form a band edge, spin–orbit coupling mixes them, which can brighten a weak or forbidden transition, though not one that parity forbids, and can shrink the spread between polarisations.", "The order of its spins splits polarisations that the given structure makes alike, so the spread of the onsets is unsure, and the birefringence may owe something to that order.", "The remaining notes are on the crystal's structure and ground state.", "The ground state's band edges weren't searched for again with spin–orbit coupling, so its gap with that may be too wide.", "Without a U, the gap in r²SCAN of a compound with moments on an open d shell can be several times too narrow."]}, "run_times": {"this_property": ["HSE06 single point with band energies (32 atoms, 8 k-points, bands at 5 k-points, spin-polarised): 1.7 min on 32 vCPUs (Intel Xeon).", "r²SCAN single point with independent-particle optics (32 atoms, 54 k-points, 321 bands, k·p interpolation between the k-points, spin-polarised): 4.6 min on 16 vCPUs (Intel Xeon).", "r²SCAN single point with independent-particle optics (32 atoms, 54 k-points, 1 k-point for the optics, 68 empty bands, spin-polarised): 1.7 min on 16 vCPUs (Intel Xeon).", "Together these used 2.6 vCPU-hours."]}}